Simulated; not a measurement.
{"formula": "YNi", "space_group": "Pnma", "property": "relaxed structure and ground state", "method": {"name": "MS2", "program": "VASP 6.6.1", "in_general": "The crystal is relaxed with density functional theory in VASP, a plane-wave PAW code, using MS2, a meta-GGA functional, with spin. DFT starts from a learned potential's guess (PET-MAD or PET-OMat) where that lies near the starting structure, and from the starting structure too where the guess goes far. A few collinear magnetic orders are tried wherever a moment survives, and the relaxation keeps the starting symmetry unless such an order lowers it. All this is at 0 K, for perfectly ordered crystals, without zero-point energy, spin–orbit coupling, a Hubbard U or long-range dispersion forces. VASP gives the energies, forces and stresses, and our own optimiser moves the atoms and the cell, with the stress corrected for the finite cutoff. In our tests, runs on one structure settled in states up to 0.17 eV per atom apart, and volumes were up to 8% too small."}, "structure": {"cell": {"a": 7.159, "b": 4.057, "c": 5.464}, "sites": [["Y", "4c", 0.1798, 0.25, 0.1311], ["Ni", "4c", 0.0351, 0.25, 0.6176]], "relaxed_in": "MS2", "starting_structure": "a measured one from the Crystallography Open Database", "before_relaxation": {"space_group": "Pnma", "cell": {"a": 7.156, "b": 4.124, "c": 5.515}, "sites": [["Y", "4c", 0.1798, 0.25, 0.1325], ["Ni", "4c", 0.0357, 0.25, 0.6233]]}}, "values": {"volume_Å3_per_atom": 19.84, "density_g_per_cm3": 6.18, "formation_energy_eV_per_atom": -0.33, "band_gap_eV": 0.0, "magnetic_order": "none"}, "measured": ["Measured at an unlisted temperature: a = 7.156 Å, b = 4.124 Å and c = 5.515 Å (Klepp and Parthé, Acta Crystallographica B 36, 3093, 1980; COD 2106095). The relaxed volume is 2.5% smaller. In the measured cell, the relaxed fractional coordinates put every atom within 0.04 Å of its measured place."], "notes_on_the_results": {"notes": ["Relaxed YNi: space group Pnma, 8 atoms in the primitive cell, 19.84 Å³ per atom, 6.18 g/cm³", "Neighbours: Y has 7 Ni at 2.85 to 2.99 Å and 6 Y (4 at 3.55 and 2 at 3.58 Å). Ni has 2 Ni at 2.45 Å (112° apart) and 7 Y at 2.85 to 2.99 Å.", "Formation energy: −0.330 eV per atom, from hcp Y (space group P6_3/mmc, ferromagnetic in MS2, unlike the real metal) and ferromagnetic fcc Ni (space group Fm-3m).", "Magnetism: no moments. No lower state came from starting with parallel or opposed spins.", "Band gap (MS2): none, so it is a metal. The density of states at the Fermi level, averaged over about 0.1 eV, is 0.74 per eV per atom."]}, "run_times": {"this_calculation": ["VASP, MS2 single point, 8 runs (8 atoms, light settings): from 4.2 min (36 k-points, spin-polarised) to 22 min (144 k-points, spin-polarised) on 4 vCPUs, summing to 1.8 h.", "VASP, MS2 single point, 4 runs: from 6.0 min (8 atoms, 144 k-points, spin-polarised, light settings) to 21 min (16 atoms, 72 k-points, spin-polarised, light settings) on 16 vCPUs, summing to 54 min.", "The learned potential PET-OMat, finite-difference Hessian to precondition DFT's relaxation (8 atoms): 14 s on 4 vCPUs (AMD EPYC).", "VASP, MS2 relaxation (8 atoms, 120 k-points, 4 steps): 9.8 min on 16 vCPUs (AMD EPYC).", "VASP, MS2 single point with band energies (8 atoms, 280 k-points, bands at 148 k-points): 16 min on 16 vCPUs (AMD EPYC).", "Together these used 28 vCPU-hours."]}}